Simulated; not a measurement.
{"material": "amorphous Al₂Mg₂O₅ on 4H-SiC", "family": "amorphous insulators on GaN and silicon carbide", "design": {"channel": "4H-SiC", "host": "Al", "guest": "Mg", "share": 0.5, "nitrogen": 0}, "what": "one periodic stack of amorphous Al₂Mg₂O₅ and 4H-SiC(0001), with two interfaces", "formula": "Al26Mg26C120H24O77Si120", "method": "Quenched from the melt with the learned potential PET-MAD, and partly relaxed in r²SCAN with the channel's inner planes held. The barriers use this stack's line-up, HSE06 edges for the channel, and dielectric-dependent PBE0 edges for the vibrating glass. The channel is two mirrored halves, whose backs are capped with hydrogen and face each other across a gap.", "check_against_measurements": {"summary": "Barriers for holes were compared with 18 photoemission values from three groups, mostly of simple oxides on GaN. A change of insulator within one group's values was 0.63 eV off, against 1.03 eV for predicting no change, but among the metal oxides alone it was hardly better than predicting no change. Barriers for electrons failed the same check (1.6 eV off, no better than no change), and oxynitrides, the interface's own dipole and the other properties are unchecked.", "properties": {"barrier for holes": {"bar": "missed, with an error in a change of 0.63 eV, where 0.5 was allowed and predicting no change gives 1.03", "least_change_taken_as_resolved": "0.65 eV"}}, "failed": {"barrier for electrons": "an error in a change of 1.63 eV, against a bar of 0.50 and 1.60 for predicting no change"}}, "known_limit": "Against 12 measured cases on GaN and SiC, ten of this method's conduction edges were within about 0.8 eV, as often high as low. MgO's was about 3 eV too low, and that of an oxide of Al and Ti 1.5 eV too high. So a change in the barrier for electrons between insulators was no better than predicting none.", "caveats": ["By our own rule, a cell is partly crystallised if its cations' strongest Bragg peak is over half a perfect crystal's. Glassy ones have 0.15 to 0.4 of it, and some lie between.", "The hybrid's gaps of these glasses can miss those of real films by about 2 eV either way. Silica's is 9.9 eV against a measured 8.9 (Afanas'ev and Stesmans, 2000), and MgO's barriers on GaN are 2.3 eV for holes and 0.1 for electrons, against a measured 1.2 and 2.8 (Supardan and colleagues, 2019)."], "against_photoemission": "This very pair wasn't compared. In the check's Al₂O₃ on 4H-SiC, the insulator's conduction edge over the channel's valence edge is 0.82 eV below one group's measured value, and the barrier for holes is 0.71 eV above one group's measured value. In the check's Al₂Hf₂O₇ on 4H-SiC, the insulator's conduction edge over the channel's valence edge is 0.24 eV below one group's measured value, and the barrier for holes is 1.01 eV above one group's measured value. This design may miss by another amount.", "quench_ps": 13.8, "partly_crystallised": false, "strongest_bragg_peak_of_the_cations": 0.345, "barriers_ev": {"electrons": 0.054, "holes": 3.399}, "r2scan_gap_at_one_k_point_ev": 2.701, "largest_force_left_ev_angstrom": 0.039, "structure_from_learned_potential": {"lattice_angstrom": [[9.228, 5.328, 0.0], [-9.228, 5.328, 0.0], [0.0, 0.0, 44.969]], "sites_fractional": [["Si", 0.0003, 0.4986, 0.6094], ["Si", 0.1621, 0.8309, 0.6109], ["Si", 0.0002, 0.0019, 0.6065], ["Si", 0.1631, 0.3312, 0.6094], ["Si", 0.3372, 0.669, 0.6112], ["Si", 0.3295, 0.1687, 0.6093], ["Si", 0.5041, 0.5023, 0.6106], ["Si", 0.6681, 0.8342, 0.609], ["Si", 0.5003, 0.9991, 0.6113], ["Si", 0.6619, 0.3281, 0.609], ["Si", 0.8347, 0.6674, 0.6103], ["Si", 0.8331, 0.1664, 0.6085], ["C", 0.1677, 0.667, 0.5967], ["C", 0.3314, 0.999, 0.5975], ["C", 0.1654, 0.1678, 0.5941], ["C", 0.3336, 0.4999, 0.5971], ["C", 0.5007, 0.8335, 0.5959], ["C", 0.4987, 0.3331, 0.5953], ["C", 0.6694, 0.6683, 0.5957], ["C", 0.8327, 0.0004, 0.5946], ["C", 0.6653, 0.1643, 0.5954], ["C", 0.8322, 0.499, 0.5964], ["C", 0.9993, 0.8329, 0.5953], ["C", 0.9989, 0.3336, 0.5949], ["Si", 0.1672, 0.667, 0.554], ["Si", 0.333, 0.9996, 0.5543], ["Si", 0.1668, 0.1673, 0.5528], ["Si", 0.3335, 0.5001, 0.5542], ["Si", 0.4998, 0.8333, 0.5538], ["Si", 0.4997, 0.3334, 0.5535], ["Si", 0.6671, 0.6668, 0.5536], ["Si", 0.8327, 0.9999, 0.5528], ["Si", 0.6661, 0.166, 0.5535], ["Si", 0.8329, 0.4999, 0.5538], ["Si", 0.9999, 0.8328, 0.5532], ["Si", 0.9998, 0.3335, 0.5532], ["C", 0.1667, 0.5, 0.5395], ["C", 0.3333, 0.8333, 0.5395], ["C", 0.1667, 1.0, 0.5395], ["C", 0.3333, 0.3333, 0.5395], ["C", 0.5, 0.6667, 0.5395], ["C", 0.5, 0.1667, 0.5395], ["C", 0.6667, 0.5, 0.5395], ["C", 0.8333, 0.8333, 0.5395], ["C", 0.6667, 1.0, 0.5395], ["C", 0.8333, 0.3333, 0.5395], ["C", 0.0, 0.6667, 0.5395], ["C", 0.0, 0.1667, 0.5395], ["Si", 0.1667, 0.5, 0.4974], ["Si", 0.3333, 0.8333, 0.4974], ["Si", 0.1667, 1.0, 0.4974], ["Si", 0.3333, 0.3333, 0.4974], ["Si", 0.5, 0.6667, 0.4974], ["Si", 0.5, 0.1667, 0.4974], ["Si", 0.6667, 0.5, 0.4974], ["Si", 0.8333, 0.8333, 0.4974], ["Si", 0.6667, 1.0, 0.4974], ["Si", 0.8333, 0.3333, 0.4974], ["Si", 0.0, 0.6667, 0.4974], ["Si", 0.0, 0.1667, 0.4974], ["C", 0.1667, 0.6667, 0.4834], ["C", 0.3333, 0.0, 0.4834], ["C", 0.1667, 0.1667, 0.4834], ["C", 0.3333, 0.5, 0.4834], ["C", 0.5, 0.8333, 0.4834], ["C", 0.5, 0.3333, 0.4834], ["C", 0.6667, 0.6667, 0.4834], ["C", 0.8333, 0.0, 0.4834], ["C", 0.6667, 0.1667, 0.4834], ["C", 0.8333, 0.5, 0.4834], ["C", 0.0, 0.8333, 0.4834], ["C", 0.0, 0.3333, 0.4834], ["Si", 0.1667, 0.6667, 0.4414], ["Si", 0.3333, 0.0, 0.4414], ["Si", 0.1667, 0.1667, 0.4414], ["Si", 0.3333, 0.5, 0.4414], ["Si", 0.5, 0.8333, 0.4414], ["Si", 0.5, 0.3333, 0.4414], ["Si", 0.6667, 0.6667, 0.4414], ["Si", 0.8333, 0.0, 0.4414], ["Si", 0.6667, 0.1667, 0.4414], ["Si", 0.8333, 0.5, 0.4414], ["Si", 0.0, 0.8333, 0.4414], ["Si", 0.0, 0.3333, 0.4414], ["C", 1.0, 0.5, 0.4275], ["C", 0.1667, 0.8333, 0.4275], ["C", 0.0, 0.0, 0.4275], ["C", 0.1667, 0.3333, 0.4275], ["C", 0.3333, 0.6667, 0.4275], ["C", 0.3333, 0.1667, 0.4275], ["C", 0.5, 0.5, 0.4275], ["C", 0.6667, 0.8333, 0.4275], ["C", 0.5, 1.0, 0.4275], ["C", 0.6667, 0.3333, 0.4275], ["C", 0.8333, 0.6667, 0.4275], ["C", 0.8333, 0.1667, 0.4275], ["Si", 1.0, 0.5, 0.3854], ["Si", 0.1667, 0.8333, 0.3854], ["Si", 0.0, 0.0, 0.3854], ["Si", 0.1667, 0.3333, 0.3854], ["Si", 0.3333, 0.6667, 0.3854], ["Si", 0.3333, 0.1667, 0.3854], ["Si", 0.5, 0.5, 0.3854], ["Si", 0.6667, 0.8333, 0.3854], ["Si", 0.5, 1.0, 0.3854], ["Si", 0.6667, 0.3333, 0.3854], ["Si", 0.8333, 0.6667, 0.3854], ["Si", 0.8333, 0.1667, 0.3854], ["C", 0.1667, 0.6667, 0.3714], ["C", 0.3333, 0.0, 0.3714], ["C", 0.1667, 0.1667, 0.3714], ["C", 0.3333, 0.5, 0.3714], ["C", 0.5, 0.8333, 0.3714], ["C", 0.5, 0.3333, 0.3714], ["C", 0.6667, 0.6667, 0.3714], ["C", 0.8333, 0.0, 0.3714], ["C", 0.6667, 0.1667, 0.3714], ["C", 0.8333, 0.5, 0.3714], ["C", 0.0, 0.8333, 0.3714], ["C", 0.0, 0.3333, 0.3714], ["H", 0.1667, 0.6667, 0.3476], ["H", 0.3333, 0.0, 0.3476], ["H", 0.1667, 0.1667, 0.3476], ["H", 0.3333, 0.5, 0.3476], ["H", 0.5, 0.8333, 0.3476], ["H", 0.5, 0.3333, 0.3476], ["H", 0.6667, 0.6667, 0.3476], ["H", 0.8333, 0.0, 0.3476], ["H", 0.6667, 0.1667, 0.3476], ["H", 0.8333, 0.5, 0.3476], ["H", 0.0, 0.8333, 0.3476], ["H", 0.0, 0.3333, 0.3476], ["Si", 0.9999, 0.5065, 0.9981], ["Si", 0.1683, 0.8406, 0.9994], ["Si", 0.0002, 0.0062, 0.9998], ["Si", 0.1738, 0.345, 0.999], ["Si", 0.3382, 0.6697, 0.0009], ["Si", 0.3356, 0.1754, 0.9993], ["Si", 0.5036, 0.5043, 0.9995], ["Si", 0.6707, 0.8394, 0.0011], ["Si", 0.4972, 0.9984, 0.9992], ["Si", 0.6674, 0.3393, 0.9993], ["Si", 0.8405, 0.6774, 0.0002], ["Si", 0.836, 0.174, 0.0003], ["C", 0.169, 0.6719, 0.0123], ["C", 0.3349, 0.0062, 0.0131], ["C", 0.1674, 0.1737, 0.0126], ["C", 0.3376, 0.5041, 0.0144], ["C", 0.5023, 0.8368, 0.0147], ["C", 0.5014, 0.3381, 0.014], ["C", 0.67, 0.671, 0.0134], ["C", 0.8361, 0.0063, 0.0143], ["C", 0.6654, 0.1691, 0.0126], ["C", 0.8357, 0.5062, 0.0135], ["C", 0.0041, 0.8421, 0.0144], ["C", 0.0048, 0.3419, 0.0131], ["Si", 0.1666, 0.6673, 0.0554], ["Si", 0.3337, 0.0012, 0.0556], ["Si", 0.1666, 0.168, 0.0556], ["Si", 0.3339, 0.5002, 0.0562], ["Si", 0.5003, 0.8341, 0.0563], ["Si", 0.5003, 0.3341, 0.0559], ["Si", 0.667, 0.6668, 0.0558], ["Si", 0.834, 0.0011, 0.0562], ["Si", 0.666, 0.1669, 0.0554], ["Si", 0.8338, 0.501, 0.0556], ["Si", 0.0007, 0.8349, 0.0562], ["Si", 0.0011, 0.3352, 0.0556], ["C", 0.1667, 0.5, 0.0699], ["C", 0.3333, 0.8333, 0.0699], ["C", 0.1667, 1.0, 0.0699], ["C", 0.3333, 0.3333, 0.0699], ["C", 0.5, 0.6667, 0.0699], ["C", 0.5, 0.1667, 0.0699], ["C", 0.6667, 0.5, 0.0699], ["C", 0.8333, 0.8333, 0.0699], ["C", 0.6667, 1.0, 0.0699], ["C", 0.8333, 0.3333, 0.0699], ["C", 0.0, 0.6667, 0.0699], ["C", 0.0, 0.1667, 0.0699], ["Si", 0.1667, 0.5, 0.112], ["Si", 0.3333, 0.8333, 0.112], ["Si", 0.1667, 1.0, 0.112], ["Si", 0.3333, 0.3333, 0.112], ["Si", 0.5, 0.6667, 0.112], ["Si", 0.5, 0.1667, 0.112], ["Si", 0.6667, 0.5, 0.112], ["Si", 0.8333, 0.8333, 0.112], ["Si", 0.6667, 1.0, 0.112], ["Si", 0.8333, 0.3333, 0.112], ["Si", 0.0, 0.6667, 0.112], ["Si", 0.0, 0.1667, 0.112], ["C", 0.1667, 0.6667, 0.126], ["C", 0.3333, 0.0, 0.126], ["C", 0.1667, 0.1667, 0.126], ["C", 0.3333, 0.5, 0.126], ["C", 0.5, 0.8333, 0.126], ["C", 0.5, 0.3333, 0.126], ["C", 0.6667, 0.6667, 0.126], ["C", 0.8333, 0.0, 0.126], ["C", 0.6667, 0.1667, 0.126], ["C", 0.8333, 0.5, 0.126], ["C", 0.0, 0.8333, 0.126], ["C", 0.0, 0.3333, 0.126], ["Si", 0.1667, 0.6667, 0.168], ["Si", 0.3333, 0.0, 0.168], ["Si", 0.1667, 0.1667, 0.168], ["Si", 0.3333, 0.5, 0.168], ["Si", 0.5, 0.8333, 0.168], ["Si", 0.5, 0.3333, 0.168], ["Si", 0.6667, 0.6667, 0.168], ["Si", 0.8333, 0.0, 0.168], ["Si", 0.6667, 0.1667, 0.168], ["Si", 0.8333, 0.5, 0.168], ["Si", 0.0, 0.8333, 0.168], ["Si", 0.0, 0.3333, 0.168], ["C", 1.0, 0.5, 0.1819], ["C", 0.1667, 0.8333, 0.1819], ["C", 0.0, 0.0, 0.1819], ["C", 0.1667, 0.3333, 0.1819], ["C", 0.3333, 0.6667, 0.1819], ["C", 0.3333, 0.1667, 0.1819], ["C", 0.5, 0.5, 0.1819], ["C", 0.6667, 0.8333, 0.1819], ["C", 0.5, 1.0, 0.1819], ["C", 0.6667, 0.3333, 0.1819], ["C", 0.8333, 0.6667, 0.1819], ["C", 0.8333, 0.1667, 0.1819], ["Si", 1.0, 0.5, 0.224], ["Si", 0.1667, 0.8333, 0.224], ["Si", 0.0, 0.0, 0.224], ["Si", 0.1667, 0.3333, 0.224], ["Si", 0.3333, 0.6667, 0.224], ["Si", 0.3333, 0.1667, 0.224], ["Si", 0.5, 0.5, 0.224], ["Si", 0.6667, 0.8333, 0.224], ["Si", 0.5, 1.0, 0.224], ["Si", 0.6667, 0.3333, 0.224], ["Si", 0.8333, 0.6667, 0.224], ["Si", 0.8333, 0.1667, 0.224], ["C", 0.1667, 0.6667, 0.238], ["C", 0.3333, 0.0, 0.238], ["C", 0.1667, 0.1667, 0.238], ["C", 0.3333, 0.5, 0.238], ["C", 0.5, 0.8333, 0.238], ["C", 0.5, 0.3333, 0.238], ["C", 0.6667, 0.6667, 0.238], ["C", 0.8333, 0.0, 0.238], ["C", 0.6667, 0.1667, 0.238], ["C", 0.8333, 0.5, 0.238], ["C", 0.0, 0.8333, 0.238], ["C", 0.0, 0.3333, 0.238], ["H", 0.1667, 0.6667, 0.2618], ["H", 0.3333, 0.0, 0.2618], ["H", 0.1667, 0.1667, 0.2618], ["H", 0.3333, 0.5, 0.2618], ["H", 0.5, 0.8333, 0.2618], ["H", 0.5, 0.3333, 0.2618], ["H", 0.6667, 0.6667, 0.2618], ["H", 0.8333, 0.0, 0.2618], ["H", 0.6667, 0.1667, 0.2618], ["H", 0.8333, 0.5, 0.2618], ["H", 0.0, 0.8333, 0.2618], ["H", 0.0, 0.3333, 0.2618], ["O", 0.927, 0.771, 0.9088], ["Mg", 0.513, 0.8425, 0.6721], ["Al", 0.5197, 0.5477, 0.7394], ["O", 0.3469, 0.6847, 0.6477], ["Al", 0.0086, 0.8656, 0.6671], ["Al", 0.0186, 0.59, 0.8615], ["O", 0.3056, 0.3213, 0.6918], ["O", 0.7704, 0.5198, 0.799], ["O", 0.2052, 0.1782, 0.7737], ["Al", 0.0061, 0.2749, 0.8777], ["Mg", 0.8215, 0.5202, 0.9433], ["O", 0.4836, 0.2003, 0.7884], ["O", 0.673, 0.8516, 0.9648], ["O", 0.4749, 0.3571, 0.7426], ["O", 0.4495, 0.7458, 0.8398], ["O", 0.1871, 0.4394, 0.793], ["O", 0.3089, 0.4858, 0.7409], ["Mg", 0.6763, 0.6592, 0.6762], ["O", 0.3607, 0.6671, 0.9645], ["Al", 0.3411, 0.3535, 0.8704], ["Al", 0.3472, 0.8296, 0.8564], ["O", 0.005, 0.2064, 0.9141], ["Mg", 0.4736, 0.8815, 0.8025], ["Al", 0.8325, 0.9948, 0.668], ["O", 0.1624, 0.854, 0.9629], ["O", 0.7174, 0.6355, 0.7495], ["O", 0.8479, 0.3314, 0.6912], ["Mg", 0.5119, 0.3408, 0.9356], ["Mg", 0.2111, 0.7798, 0.7435], ["O", 0.1737, 0.7581, 0.8719], ["Mg", 0.6739, 0.3743, 0.8732], ["O", 0.9825, 0.0892, 0.8074], ["O", 0.3202, 0.2028, 0.8448], ["O", 0.4791, 0.9452, 0.8793], ["Al", 0.376, 0.5242, 0.9393], ["O", 0.8362, 0.5851, 0.8599], ["Mg", 0.8749, 0.9577, 0.8397], ["O", 0.1724, 0.3265, 0.859], ["O", 0.4708, 0.9628, 0.9628], ["O", 0.6665, 0.3544, 0.9635], ["Al", 0.6096, 0.3387, 0.7222], ["O", 0.8398, 0.1619, 0.6453], ["Mg", 0.6635, 0.1563, 0.6734], ["Mg", 0.817, 0.4747, 0.6668], ["Al", 0.6852, 0.3273, 0.795], ["O", 0.1607, 0.0052, 0.9175], ["O", 0.4963, 0.4983, 0.9627], ["Al", 0.5712, 0.6699, 0.8414], ["O", 0.3153, 0.1845, 0.645], ["O", 0.1627, 0.0105, 0.6882], ["O", 0.2867, 0.8268, 0.7016], ["O", 0.01, 0.5829, 0.7525], ["O", 0.7343, 0.37, 0.7521], ["O", 0.6953, 0.9974, 0.6929], ["O", 0.8494, 0.6727, 0.6477], ["Mg", 0.5776, 0.8329, 0.8881], ["Mg", 0.0231, 0.4782, 0.7962], ["O", 0.9402, 0.2325, 0.7497], ["Al", 0.7433, 0.1753, 0.8409], ["O", 0.6156, 0.2592, 0.8345], ["O", 0.6708, 0.4735, 0.695], ["O", 0.6834, 0.4924, 0.9088], ["Al", 0.3263, 0.5905, 0.7737], ["Al", 0.3599, 0.1827, 0.76], ["O", 0.1911, 0.3673, 0.9611], ["O", 0.7251, 0.2249, 0.8793], ["O", 0.4641, 0.6878, 0.9171], ["Al", 0.7694, 0.6585, 0.8895], ["Mg", 0.1828, 0.6687, 0.6703], ["O", 0.4909, 0.1672, 0.9145], ["Mg", 0.171, 0.2504, 0.8185], ["Al", 0.3113, 0.4837, 0.7], ["O", 0.8717, 0.128, 0.8566], ["Al", 0.8683, 0.6792, 0.8227], ["O", 0.1466, 0.4813, 0.6928], ["Al", 0.3174, 0.009, 0.7039], ["Al", 0.5161, 0.8308, 0.9458], ["O", 0.6537, 0.3164, 0.6454], ["Al", 0.1667, 0.1756, 0.671], ["Mg", 0.0052, 0.3447, 0.9434], ["O", 0.2903, 0.0085, 0.7436], ["O", 0.8661, 0.6996, 0.9639], ["Mg", 0.1396, 0.8347, 0.8134], ["O", 0.9866, 0.5008, 0.9612], ["O", 0.5034, 0.6206, 0.7034], ["O", 0.9999, 0.0043, 0.6437], ["O", 0.6796, 0.8434, 0.6458], ["O", 0.3464, 0.9479, 0.8257], ["O", 0.5106, 0.9997, 0.6474], ["O", 0.4964, 0.4937, 0.8532], ["Al", 0.9993, 0.3262, 0.6709], ["O", 0.0378, 0.6279, 0.8227], ["O", 0.5165, 0.6584, 0.7729], ["Mg", 0.0942, 0.8913, 0.8815], ["O", 0.6621, 0.0281, 0.8135], ["Mg", 0.8465, 0.0538, 0.7238], ["O", 0.3345, 0.1849, 0.9628], ["O", 0.9667, 0.7813, 0.7836], ["O", 0.348, 0.373, 0.9112], ["O", 0.8482, 0.1833, 0.9645], ["Mg", 0.8346, 0.032, 0.9395], ["Mg", 0.9175, 0.3873, 0.7315], ["O", 0.5259, 0.5119, 0.6462], ["O", 0.0031, 0.4409, 0.8789], ["Mg", 0.4835, 0.3345, 0.6687], ["O", 0.1375, 0.3105, 0.6455], ["O", 0.8092, 0.9366, 0.7613], ["O", 0.6499, 0.9789, 0.9197], ["O", 0.7038, 0.7669, 0.8711], ["O", 0.8378, 0.3003, 0.8064], ["O", 0.5006, 0.1729, 0.7008], ["Mg", 0.8386, 0.1222, 0.7872], ["Al", 0.0184, 0.8614, 0.9427], ["Mg", 0.1766, 0.1908, 0.9329], ["Mg", 0.1446, 0.3074, 0.7566], ["Al", 0.4292, 0.1482, 0.8266], ["Al", 0.5932, 0.0945, 0.902], ["O", 0.0006, 0.491, 0.6465], ["O", 0.9921, 0.0008, 0.962], ["Mg", 0.0133, 0.9877, 0.7756], ["Mg", 0.3341, 0.0232, 0.9403], ["Al", 0.8525, 0.5946, 0.7634], ["O", 0.9998, 0.8582, 0.841], ["Al", 0.7098, 0.7604, 0.7753], ["O", 0.7252, 0.742, 0.8151], ["O", 0.1327, 0.813, 0.6476], ["O", 0.9923, 0.156, 0.6886], ["O", 0.8584, 0.8543, 0.6882], ["O", 0.3143, 0.748, 0.776]]}, "structure_after_r2scan": {"lattice_angstrom": [[9.228, 5.328, 0.0], [-9.228, 5.328, 0.0], [0.0, 0.0, 44.969]], "sites_fractional": [["Si", 0.9991, 0.4955, 0.6095], ["Si", 0.1607, 0.8279, 0.6108], ["Si", 0.9991, 0.9989, 0.6065], ["Si", 0.1622, 0.3281, 0.6093], ["Si", 0.3362, 0.6665, 0.6108], ["Si", 0.328, 0.1651, 0.6092], ["Si", 0.5025, 0.499, 0.6107], ["Si", 0.6669, 0.8313, 0.6089], ["Si", 0.4993, 0.9968, 0.6109], ["Si", 0.6607, 0.3252, 0.6091], ["Si", 0.8331, 0.6643, 0.6104], ["Si", 0.8323, 0.1637, 0.6084], ["C", 0.1665, 0.6643, 0.5967], ["C", 0.3303, 0.9964, 0.5974], ["C", 0.1642, 0.1649, 0.5941], ["C", 0.3326, 0.4973, 0.5971], ["C", 0.5001, 0.8314, 0.5957], ["C", 0.4975, 0.3303, 0.5955], ["C", 0.6678, 0.6653, 0.5958], ["C", 0.8321, 0.998, 0.5946], ["C", 0.6649, 0.1624, 0.5953], ["C", 0.8312, 0.4965, 0.5966], ["C", 0.9979, 0.8303, 0.5953], ["C", 0.9982, 0.3311, 0.595], ["Si", 0.167, 0.6664, 0.554], ["Si", 0.3327, 0.999, 0.5543], ["Si", 0.1665, 0.1668, 0.5528], ["Si", 0.3333, 0.4995, 0.5543], ["Si", 0.4999, 0.833, 0.5537], ["Si", 0.4994, 0.3328, 0.5536], ["Si", 0.667, 0.6663, 0.5537], ["Si", 0.8327, 0.9996, 0.5529], ["Si", 0.6661, 0.1656, 0.5535], ["Si", 0.8328, 0.4994, 0.5539], ["Si", 0.9995, 0.8324, 0.5533], ["Si", 0.9997, 0.3331, 0.5532], ["C", 0.1667, 0.5, 0.5395], ["C", 0.3333, 0.8333, 0.5395], ["C", 0.1667, 1.0, 0.5395], ["C", 0.3333, 0.3333, 0.5395], ["C", 0.5, 0.6667, 0.5395], ["C", 0.5, 0.1667, 0.5395], ["C", 0.6667, 0.5, 0.5395], ["C", 0.8333, 0.8333, 0.5395], ["C", 0.6667, 1.0, 0.5395], ["C", 0.8333, 0.3333, 0.5395], ["C", 0.0, 0.6667, 0.5395], ["C", 0.0, 0.1667, 0.5395], ["Si", 0.1667, 0.5, 0.4974], ["Si", 0.3333, 0.8333, 0.4974], ["Si", 0.1667, 1.0, 0.4974], ["Si", 0.3333, 0.3333, 0.4974], ["Si", 0.5, 0.6667, 0.4974], ["Si", 0.5, 0.1667, 0.4974], ["Si", 0.6667, 0.5, 0.4974], ["Si", 0.8333, 0.8333, 0.4974], ["Si", 0.6667, 1.0, 0.4974], ["Si", 0.8333, 0.3333, 0.4974], ["Si", 0.0, 0.6667, 0.4974], ["Si", 0.0, 0.1667, 0.4974], ["C", 0.1667, 0.6667, 0.4834], ["C", 0.3333, 0.0, 0.4834], ["C", 0.1667, 0.1667, 0.4834], ["C", 0.3333, 0.5, 0.4834], ["C", 0.5, 0.8333, 0.4834], ["C", 0.5, 0.3333, 0.4834], ["C", 0.6667, 0.6667, 0.4834], ["C", 0.8333, 0.0, 0.4834], ["C", 0.6667, 0.1667, 0.4834], ["C", 0.8333, 0.5, 0.4834], ["C", 0.0, 0.8333, 0.4834], ["C", 0.0, 0.3333, 0.4834], ["Si", 0.1667, 0.6667, 0.4414], ["Si", 0.3333, 0.0, 0.4414], ["Si", 0.1667, 0.1667, 0.4414], ["Si", 0.3333, 0.5, 0.4414], ["Si", 0.5, 0.8333, 0.4414], ["Si", 0.5, 0.3333, 0.4414], ["Si", 0.6667, 0.6667, 0.4414], ["Si", 0.8333, 0.0, 0.4414], ["Si", 0.6667, 0.1667, 0.4414], ["Si", 0.8333, 0.5, 0.4414], ["Si", 0.0, 0.8333, 0.4414], ["Si", 0.0, 0.3333, 0.4414], ["C", 1.0, 0.5, 0.4275], ["C", 0.1667, 0.8333, 0.4275], ["C", 0.0, 0.0, 0.4275], ["C", 0.1667, 0.3333, 0.4275], ["C", 0.3333, 0.6667, 0.4275], ["C", 0.3333, 0.1667, 0.4275], ["C", 0.5, 0.5, 0.4275], ["C", 0.6667, 0.8333, 0.4275], ["C", 0.5, 1.0, 0.4275], ["C", 0.6667, 0.3333, 0.4275], ["C", 0.8333, 0.6667, 0.4275], ["C", 0.8333, 0.1667, 0.4275], ["Si", 1.0, 0.5, 0.3854], ["Si", 0.1667, 0.8333, 0.3854], ["Si", 0.0, 0.0, 0.3854], ["Si", 0.1667, 0.3333, 0.3854], ["Si", 0.3333, 0.6667, 0.3854], ["Si", 0.3333, 0.1667, 0.3854], ["Si", 0.5, 0.5, 0.3854], ["Si", 0.6667, 0.8333, 0.3854], ["Si", 0.5, 1.0, 0.3854], ["Si", 0.6667, 0.3333, 0.3854], ["Si", 0.8333, 0.6667, 0.3854], ["Si", 0.8333, 0.1667, 0.3854], ["C", 0.1667, 0.6667, 0.3714], ["C", 0.3333, 0.0, 0.3714], ["C", 0.1667, 0.1667, 0.3714], ["C", 0.3333, 0.5, 0.3714], ["C", 0.5, 0.8333, 0.3714], ["C", 0.5, 0.3333, 0.3714], ["C", 0.6667, 0.6667, 0.3714], ["C", 0.8333, 0.0, 0.3714], ["C", 0.6667, 0.1667, 0.3714], ["C", 0.8333, 0.5, 0.3714], ["C", 0.0, 0.8333, 0.3714], ["C", 0.0, 0.3333, 0.3714], ["H", 0.1667, 0.6667, 0.3476], ["H", 0.3333, 0.0, 0.3476], ["H", 0.1667, 0.1667, 0.3476], ["H", 0.3333, 0.5, 0.3476], ["H", 0.5, 0.8333, 0.3476], ["H", 0.5, 0.3333, 0.3476], ["H", 0.6667, 0.6667, 0.3476], ["H", 0.8333, 0.0, 0.3476], ["H", 0.6667, 0.1667, 0.3476], ["H", 0.8333, 0.5, 0.3476], ["H", 0.0, 0.8333, 0.3476], ["H", 0.0, 0.3333, 0.3476], ["Si", 0.998, 0.502, 0.9982], ["Si", 0.1668, 0.8365, 0.9997], ["Si", 0.9987, 0.0016, 0.0], ["Si", 0.1717, 0.3412, 0.9991], ["Si", 0.3361, 0.6662, 0.001], ["Si", 0.3344, 0.1712, 0.9994], ["Si", 0.5014, 0.5006, 0.9997], ["Si", 0.6687, 0.8355, 0.0013], ["Si", 0.496, 0.9947, 0.9993], ["Si", 0.6658, 0.3357, 0.9996], ["Si", 0.8386, 0.6733, 0.0005], ["Si", 0.8344, 0.1706, 0.0003], ["C", 0.1673, 0.6683, 0.0124], ["C", 0.3339, 0.0028, 0.0132], ["C", 0.1662, 0.1702, 0.0125], ["C", 0.3357, 0.501, 0.0146], ["C", 0.5007, 0.8336, 0.0148], ["C", 0.4999, 0.3348, 0.0141], ["C", 0.6684, 0.6678, 0.0135], ["C", 0.8347, 0.003, 0.0143], ["C", 0.6642, 0.166, 0.0127], ["C", 0.8342, 0.5029, 0.0137], ["C", 0.0027, 0.8383, 0.0146], ["C", 0.0031, 0.3382, 0.0132], ["Si", 0.1663, 0.6666, 0.0554], ["Si", 0.3336, 0.0007, 0.0556], ["Si", 0.1663, 0.1674, 0.0555], ["Si", 0.3335, 0.4996, 0.0562], ["Si", 0.5001, 0.8335, 0.0563], ["Si", 0.4999, 0.3335, 0.0559], ["Si", 0.6667, 0.6662, 0.0558], ["Si", 0.8338, 0.0005, 0.0561], ["Si", 0.6656, 0.1661, 0.0554], ["Si", 0.8336, 0.5004, 0.0556], ["Si", 0.0005, 0.8343, 0.0562], ["Si", 0.001, 0.3346, 0.0555], ["C", 0.1667, 0.5, 0.0699], ["C", 0.3333, 0.8333, 0.0699], ["C", 0.1667, 1.0, 0.0699], ["C", 0.3333, 0.3333, 0.0699], ["C", 0.5, 0.6667, 0.0699], ["C", 0.5, 0.1667, 0.0699], ["C", 0.6667, 0.5, 0.0699], ["C", 0.8333, 0.8333, 0.0699], ["C", 0.6667, 1.0, 0.0699], ["C", 0.8333, 0.3333, 0.0699], ["C", 0.0, 0.6667, 0.0699], ["C", 0.0, 0.1667, 0.0699], ["Si", 0.1667, 0.5, 0.112], ["Si", 0.3333, 0.8333, 0.112], ["Si", 0.1667, 1.0, 0.112], ["Si", 0.3333, 0.3333, 0.112], ["Si", 0.5, 0.6667, 0.112], ["Si", 0.5, 0.1667, 0.112], ["Si", 0.6667, 0.5, 0.112], ["Si", 0.8333, 0.8333, 0.112], ["Si", 0.6667, 1.0, 0.112], ["Si", 0.8333, 0.3333, 0.112], ["Si", 0.0, 0.6667, 0.112], ["Si", 0.0, 0.1667, 0.112], ["C", 0.1667, 0.6667, 0.126], ["C", 0.3333, 0.0, 0.126], ["C", 0.1667, 0.1667, 0.126], ["C", 0.3333, 0.5, 0.126], ["C", 0.5, 0.8333, 0.126], ["C", 0.5, 0.3333, 0.126], ["C", 0.6667, 0.6667, 0.126], ["C", 0.8333, 0.0, 0.126], ["C", 0.6667, 0.1667, 0.126], ["C", 0.8333, 0.5, 0.126], ["C", 0.0, 0.8333, 0.126], ["C", 0.0, 0.3333, 0.126], ["Si", 0.1667, 0.6667, 0.168], ["Si", 0.3333, 0.0, 0.168], ["Si", 0.1667, 0.1667, 0.168], ["Si", 0.3333, 0.5, 0.168], ["Si", 0.5, 0.8333, 0.168], ["Si", 0.5, 0.3333, 0.168], ["Si", 0.6667, 0.6667, 0.168], ["Si", 0.8333, 0.0, 0.168], ["Si", 0.6667, 0.1667, 0.168], ["Si", 0.8333, 0.5, 0.168], ["Si", 0.0, 0.8333, 0.168], ["Si", 0.0, 0.3333, 0.168], ["C", 1.0, 0.5, 0.1819], ["C", 0.1667, 0.8333, 0.1819], ["C", 0.0, 0.0, 0.1819], ["C", 0.1667, 0.3333, 0.1819], ["C", 0.3333, 0.6667, 0.1819], ["C", 0.3333, 0.1667, 0.1819], ["C", 0.5, 0.5, 0.1819], ["C", 0.6667, 0.8333, 0.1819], ["C", 0.5, 1.0, 0.1819], ["C", 0.6667, 0.3333, 0.1819], ["C", 0.8333, 0.6667, 0.1819], ["C", 0.8333, 0.1667, 0.1819], ["Si", 1.0, 0.5, 0.224], ["Si", 0.1667, 0.8333, 0.224], ["Si", 0.0, 0.0, 0.224], ["Si", 0.1667, 0.3333, 0.224], ["Si", 0.3333, 0.6667, 0.224], ["Si", 0.3333, 0.1667, 0.224], ["Si", 0.5, 0.5, 0.224], ["Si", 0.6667, 0.8333, 0.224], ["Si", 0.5, 1.0, 0.224], ["Si", 0.6667, 0.3333, 0.224], ["Si", 0.8333, 0.6667, 0.224], ["Si", 0.8333, 0.1667, 0.224], ["C", 0.1667, 0.6667, 0.238], ["C", 0.3333, 0.0, 0.238], ["C", 0.1667, 0.1667, 0.238], ["C", 0.3333, 0.5, 0.238], ["C", 0.5, 0.8333, 0.238], ["C", 0.5, 0.3333, 0.238], ["C", 0.6667, 0.6667, 0.238], ["C", 0.8333, 0.0, 0.238], ["C", 0.6667, 0.1667, 0.238], ["C", 0.8333, 0.5, 0.238], ["C", 0.0, 0.8333, 0.238], ["C", 0.0, 0.3333, 0.238], ["H", 0.1667, 0.6667, 0.2618], ["H", 0.3333, 0.0, 0.2618], ["H", 0.1667, 0.1667, 0.2618], ["H", 0.3333, 0.5, 0.2618], ["H", 0.5, 0.8333, 0.2618], ["H", 0.5, 0.3333, 0.2618], ["H", 0.6667, 0.6667, 0.2618], ["H", 0.8333, 0.0, 0.2618], ["H", 0.6667, 0.1667, 0.2618], ["H", 0.8333, 0.5, 0.2618], ["H", 0.0, 0.8333, 0.2618], ["H", 0.0, 0.3333, 0.2618], ["O", 0.9262, 0.7532, 0.9093], ["Mg", 0.5108, 0.8394, 0.6709], ["Al", 0.5139, 0.5273, 0.7399], ["O", 0.3461, 0.6814, 0.6472], ["Al", 0.0041, 0.8583, 0.667], ["Al", 0.0124, 0.5682, 0.8632], ["O", 0.3024, 0.31, 0.692], ["O", 0.7637, 0.4962, 0.7999], ["O", 0.197, 0.1555, 0.7746], ["Al", 0.9973, 0.2536, 0.8788], ["Mg", 0.8202, 0.5141, 0.9436], ["O", 0.4747, 0.1775, 0.7893], ["O", 0.6694, 0.8449, 0.9651], ["O", 0.4671, 0.3372, 0.7436], ["O", 0.4445, 0.7261, 0.8416], ["O", 0.1794, 0.4167, 0.7936], ["O", 0.2998, 0.4658, 0.7413], ["Mg", 0.6711, 0.6509, 0.6764], ["O", 0.3579, 0.6614, 0.9648], ["Al", 0.3317, 0.3328, 0.8714], ["Al", 0.342, 0.81, 0.8576], ["O", 0.9987, 0.1889, 0.9152], ["Mg", 0.4663, 0.8588, 0.8035], ["Al", 0.8306, 0.9911, 0.6676], ["O", 0.1605, 0.8483, 0.9631], ["O", 0.7117, 0.6142, 0.7505], ["O", 0.8467, 0.3235, 0.6914], ["Mg", 0.5087, 0.3333, 0.9365], ["Mg", 0.2091, 0.7607, 0.7434], ["O", 0.1686, 0.7379, 0.8729], ["Mg", 0.659, 0.352, 0.8745], ["O", 0.9734, 0.0652, 0.8085], ["O", 0.3135, 0.1809, 0.8463], ["O", 0.474, 0.9324, 0.8797], ["Al", 0.3701, 0.5144, 0.9397], ["O", 0.8299, 0.5634, 0.8609], ["Mg", 0.8674, 0.9351, 0.8407], ["O", 0.162, 0.302, 0.8598], ["O", 0.4688, 0.9567, 0.9628], ["O", 0.6645, 0.3489, 0.9638], ["Al", 0.6023, 0.3216, 0.7227], ["O", 0.8383, 0.1574, 0.6454], ["Mg", 0.6622, 0.1502, 0.673], ["Mg", 0.8143, 0.4672, 0.6675], ["Al", 0.6764, 0.3037, 0.7957], ["O", 0.1562, 0.9939, 0.9174], ["O", 0.4921, 0.4917, 0.9631], ["Al", 0.5647, 0.6482, 0.8428], ["O", 0.312, 0.1768, 0.645], ["O", 0.1583, 0.0006, 0.6884], ["O", 0.2813, 0.8134, 0.7015], ["O", 0.0015, 0.5583, 0.7539], ["O", 0.7236, 0.3442, 0.7527], ["O", 0.6921, 0.9896, 0.6929], ["O", 0.8459, 0.6685, 0.6481], ["Mg", 0.5756, 0.8208, 0.8883], ["Mg", 0.0153, 0.4558, 0.7969], ["O", 0.9328, 0.2074, 0.75], ["Al", 0.7361, 0.1539, 0.8413], ["O", 0.6075, 0.2361, 0.8353], ["O", 0.6648, 0.4596, 0.696], ["O", 0.6784, 0.4791, 0.9097], ["Al", 0.3187, 0.5674, 0.7743], ["Al", 0.3528, 0.1623, 0.7609], ["O", 0.1878, 0.3619, 0.9612], ["O", 0.7236, 0.2113, 0.8797], ["O", 0.4589, 0.6774, 0.9174], ["Al", 0.7678, 0.6423, 0.8899], ["Mg", 0.1799, 0.6588, 0.6697], ["O", 0.4899, 0.1607, 0.9138], ["Mg", 0.1614, 0.2272, 0.8193], ["Al", 0.3075, 0.4712, 0.7006], ["O", 0.8628, 0.1053, 0.8578], ["Al", 0.8618, 0.6556, 0.8236], ["O", 0.1475, 0.4741, 0.6923], ["Al", 0.311, 0.9951, 0.7041], ["Al", 0.5119, 0.8215, 0.946], ["O", 0.6519, 0.3121, 0.6456], ["Al", 0.1637, 0.1672, 0.6707], ["Mg", 0.0017, 0.3384, 0.9424], ["O", 0.2838, 0.9892, 0.7439], ["O", 0.8639, 0.6931, 0.9642], ["Mg", 0.1317, 0.8087, 0.8142], ["O", 0.9839, 0.4937, 0.9615], ["O", 0.4993, 0.6048, 0.7048], ["O", 0.9972, 0.9983, 0.6438], ["O", 0.6786, 0.8396, 0.6457], ["O", 0.3384, 0.9249, 0.8265], ["O", 0.5099, 0.9964, 0.647], ["O", 0.4888, 0.472, 0.8545], ["Al", 0.9986, 0.3197, 0.6708], ["O", 0.0308, 0.6029, 0.8242], ["O", 0.5085, 0.6337, 0.7738], ["Mg", 0.0929, 0.8757, 0.8817], ["O", 0.6552, 0.0045, 0.8144], ["Mg", 0.8425, 0.0269, 0.7235], ["O", 0.3329, 0.1771, 0.9629], ["O", 0.9597, 0.7574, 0.7849], ["O", 0.3412, 0.3597, 0.912], ["O", 0.8466, 0.1783, 0.9645], ["Mg", 0.8306, 0.0234, 0.9405], ["Mg", 0.906, 0.3616, 0.7325], ["O", 0.5231, 0.5054, 0.6464], ["O", 0.0029, 0.4242, 0.8822], ["Mg", 0.4802, 0.3262, 0.6686], ["O", 0.1354, 0.3037, 0.6455], ["O", 0.8021, 0.9122, 0.762], ["O", 0.6461, 0.9677, 0.9199], ["O", 0.6991, 0.7486, 0.872], ["O", 0.8296, 0.277, 0.8069], ["O", 0.4944, 0.1579, 0.701], ["Mg", 0.8304, 0.0974, 0.7876], ["Al", 0.0153, 0.8516, 0.9429], ["Mg", 0.171, 0.179, 0.934], ["Mg", 0.1374, 0.285, 0.757], ["Al", 0.4212, 0.1258, 0.8276], ["Al", 0.5896, 0.0822, 0.9022], ["O", 0.9981, 0.4847, 0.6466], ["O", 0.9909, 0.9933, 0.9622], ["Mg", 0.0052, 0.9638, 0.777], ["Mg", 0.3317, 0.0161, 0.9401], ["Al", 0.8456, 0.573, 0.7645], ["O", 0.9929, 0.8355, 0.8419], ["Al", 0.7016, 0.7368, 0.7763], ["O", 0.7164, 0.7176, 0.8161], ["O", 0.1291, 0.8073, 0.6474], ["O", 0.9904, 0.1488, 0.6885], ["O", 0.8552, 0.8498, 0.6889], ["O", 0.3074, 0.7257, 0.7767]]}, "definitions": "The barrier for holes is the channel's valence edge less the insulator's, and that for electrons is the insulator's conduction edge less the channel's. By our own rule, the glass's valence edge passes over one filled level for every 20 anions, which in oxides usually puts it 0.2 to 0.7 eV under the highest, and with nitrogen can put it further. Its conduction edge passes over up to as many empty levels that are spread over fewer than ten atoms.", "run_times": ["r²SCAN and HSE06 on the channel's crystal (8 atoms): 8 s on 16 vCPUs (Intel Xeon).", "melt, quench and vibrations of the glass with PET-MAD, 6 runs (126 atoms): 1,269 to 2,663 s each on 4 vCPUs (AMD EPYC, Intel Xeon).", "r²SCAN relaxation of the glass in the DFT code, 6 runs (126 atoms): 90 to 244 s each on 16 vCPUs (AMD EPYC, Intel Xeon).", "levels of the glass in the DFT code, once with HSE06 and twice with dielectric-dependent PBE0, 6 runs (126 atoms): 185 to 324 s each on 16 vCPUs (AMD EPYC).", "melt and quench of the insulator on the channel with PET-MAD, 10 runs (297 atoms): 968 to 2,097 s each on 16 vCPUs (AMD EPYC, Intel Xeon).", "r²SCAN relaxation of the stack in the DFT code, 10 runs (393 atoms): 152 to 564 s each on 16 vCPUs (AMD EPYC, Intel Xeon)."]}